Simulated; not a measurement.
{"property": "formation energy and charge levels of a defect in a 2D semiconductor or insulator", "host": "monolayer ZrNCl (β)", "formula": "ZrNCl", "defect": "Ti on a site of Zr", "symbol": "Ti_Zr", "series": ["Atoms on a site of Zr, in monolayer ZrNCl, with what is put in changing", "Monolayers with Ti on the site of a cation, with the host changing"], "method": "Plane-wave PAW DFT in our DFT code, on a free-standing monolayer that repeats only in its plane, with no symmetry and no vibrations. r²SCAN+rVV10 made 66 rough relaxations in a cell of 72 sites at one k-point, from different sites, remade bonds, random moves and net spins, and from the lowest neutral shapes among 120 relaxations in a learned potential. The search had no starts from the learned potential PET-MAD. In 3,051 other cases its starts gave a neutral form over 0.1 eV (4% of a typical gap) below the other first starts' in 1.0%, and such a form of another defect in 2.4%. That test covered only neutral states. r²SCAN+rVV10 relaxed the lowest few at each charge in the main cell of 162 sites at Γ, and HSE06, which has no dispersion here, relaxed the lowest few of those, and each charge's shape at the next. r²SCAN+rVV10 also tried HSE06's lowest. rev-vdW-DF2 relaxed only r²SCAN+rVV10's lowest, or failing that HSE06's. Each of these three functionals has its own lattice, which is held. Forces were brought under 0.025 eV/Å. The charges from −2 to +2 were tried. The screened hybrid is a single point on HSE06's structure. It is r²SCAN with a share of exact exchange that follows the sheet's calculated screening, from 16% at short range to 100% at long range. Spin–orbit coupling is only in the values that name it, which are single points with any moment along the normal. Each listed charge's lowest state in the main cell was tested by our DFT code's search for lower electronic states. A charged cell is corrected to a lone defect by our own form of the dielectric-slab correction (after Komsa and others, Phys. Rev. X 4, 031044), with r²SCAN+rVV10's static polarisabilities and the far atoms' potentials.", "lab_check_and_known_error": "This kind missed its lab check for levels, sites and ionisation energies, and passed it for the type of doping. The levels were measured by tunnelling in Mo and W dichalcogenides on substrates, while these sheets are free, and are themselves uncertain by 0.1 to 0.35 eV. With spin–orbit shifts added, HSE06's one-electron levels missed 21 measured depths by 0.30 eV on average (14% of the gap, against a mark of 10%), mostly by being shallower, and ordered 87% of clearly different pairs rightly. Its charge transition levels missed 12 by 0.29 eV (15%), the screened hybrid's by 0.27 (14%), and both ordered only 55% rightly. HSE06 had the measured type of doping in 24 of 26 cases, and the site, shape or spin in 10 of 14, some of them measured on thicker crystals, and two hosts' ionisation energies missed by 3% on average. Before doubtful measurements were set aside those were 25 of 29, 10 of 15 and, for three hosts, 6%. No formation energy was checked against a measurement. In r²SCAN+rVV10, and mostly in Mo and W dichalcogenides, a cell about twice as large moved formation energies and levels by 0.02 eV on average (under 1% of the mean energy or gap), though a shallow carrier's can move by 0.2. In that functional VASP repeated 49 formation energies to 0.02 eV on average (0.7% of their mean size), and 99 levels to under 0.01 eV (0.3% of the gap). In 59 cases from across this kind, a search with three times the starts found an HSE06 state that was over 0.1 eV lower (4% of a typical gap) at 10 of 195 charges, by up to 0.85 eV, though at none in a Mo or W dichalcogenide.", "definitions": "A defect counts as named while its guests stay near their sites and no other atom leaves its own by most of a bond. Other defects of the same atoms, such as swaps, weren't searched in full. Charge transition levels are thermodynamic, between the lowest shapes and spins found at each charge, and include the weakly screened energy of charging a sheet in vacuum. Of the band gaps, only the screened hybrid's and G₀W₀'s have that energy too, so a level just beyond another method's edge (a negative depth) can be inside a free sheet's gap. The screened hybrid's depths can be a few tenths of an eV too large, as its gap is mostly wider than G₀W₀'s and lacks spin–orbit coupling. A substrate or a dielectric would narrow the gap, and make donors and acceptors shallower. A carrier spreads over the cell if its mean weight on the outer half of the atoms is over 60% of that on all. A charge that is only such a carrier isn't counted, and a method that doesn't hold a charge has no value for its levels. A defect that is positive at mid-gap acts as a donor, and one that is negative as an acceptor, while a neutral one may still be a deep trap. There two charges are given where a level lies within 0.1 eV, and a neutral defect's spread carrier counts as given up. The screening length is 2π times the in-plane polarisability. One-electron levels are Kohn–Sham eigenvalues above that method's valence band, aligned by the far atoms with no charge correction. They're among the ten bands on either side of the last filled one, less those that spread over the cell. Without spin or spin–orbit coupling each holds two electrons. HSE06's solid reservoirs have r²SCAN+rVV10's cells, which are scaled to its own minimum unless they hold layers, chains or molecules. In a limit that is rich in one of the host's elements, the monolayer sets the other's, and no further compound is considered. A method in which the monolayer is unstable against its elements has no such limits. Heights count from the bent sheet, and nearest atoms are in Å from the defect's middle, with z along the normal. Moments are Hirshfeld's. A small v is a vacancy.", "notes": ["In HSE06 the level to the charge +1 lies well inside the valence band, and isn't listed.", "At the charge -1, HSE06 didn't hold a further electron at the defect.", "At the charge -2, r²SCAN+rVV10 didn't hold a further electron at the defect.", "In HSE06 and the screened hybrid the charge +2 is stable over less than 0.15 eV, which is within the method's error."], "host_values": {"lattice_constants_Å": {"HSE06": [3.604], "r²SCAN+rVV10": [3.604], "rev-vdW-DF2": [3.609]}, "bonds_in_HSE06_Å": {"Zr–N": [2.13, 2.15], "Zr–Cl": [2.75]}, "band_gap_eV": {"HSE06": 2.89, "screened hybrid": 3.88, "r²SCAN+rVV10": 2.19, "rev-vdW-DF2": 1.91, "r²SCAN+rVV10 with spin–orbit coupling": 2.19, "G₀W₀ from r²SCAN, on HSE06's structure": 3.54}, "valence_band_from_the_vacuum_eV": {"HSE06": -7.43, "screened hybrid": -7.97, "r²SCAN+rVV10": -6.95, "rev-vdW-DF2": -6.88, "r²SCAN+rVV10 with spin–orbit coupling": -6.95}, "static_screening_length_in_r²SCAN+rVV10_Å": 63.2, "carriers_trapped_by_the_perfect_sheet": {"about": "In the same cells and methods, the sheet with no defect was searched for a pair of holes or of electrons that traps itself, from joined atoms and broken bonds, and in HSE06 for a single carrier, from a few distortions. A positive depth means that they are lower trapped than in the band, and a negative one that the state is metastable. No barrier to trapping was calculated, and none of this was checked against a measurement.", "states": [{"carriers": "two holes", "structure_in_HSE06": "Of the host's atoms, these have drawn together: N–N from 2.69 to 1.55 Å.", "transition": "(+2/0)", "above_the_valence_band_eV": {"HSE06": -0.13, "screened hybrid": 0.3, "r²SCAN+rVV10": -0.67}}]}, "formation_energy_eV_per_formula_unit": {"HSE06": -5.98, "r²SCAN+rVV10": -6.49, "rev-vdW-DF2": -5.94}}, "formation_energy_when_neutral_eV": {"from hcp Ti and hcp Zr": {"HSE06": 1.1, "r²SCAN+rVV10": 1.14, "rev-vdW-DF2": 1.07}}, "charge_with_the_Fermi_level_at_mid_gap": {"HSE06": "0", "screened hybrid": "0", "r²SCAN+rVV10": "0", "rev-vdW-DF2": "0"}, "charges_stable_within_the_gap": {"HSE06": [2, 0], "screened hybrid": [2, 0]}, "charge_transition_levels": [{"transition": "(+2/0)", "caution": "Some of these results are doubtful; see the notes after them.", "from_the_vacuum_eV": {"HSE06": -7.41, "screened hybrid": -7.52, "r²SCAN+rVV10": -7.45, "rev-vdW-DF2": -7.46, "r²SCAN+rVV10 with spin–orbit coupling": -7.45}, "above_the_valence_band_eV": {"HSE06": 0.01, "screened hybrid": 0.45, "r²SCAN+rVV10": -0.5, "rev-vdW-DF2": -0.58, "r²SCAN+rVV10 with spin–orbit coupling": -0.51}, "below_the_conduction_band_eV": {"HSE06": 2.88, "screened hybrid": 3.43, "r²SCAN+rVV10": 2.7, "rev-vdW-DF2": 2.5, "r²SCAN+rVV10 with spin–orbit coupling": 2.7}, "notes_on_the_results": {"caution": ["In HSE06 and the screened hybrid the perfect sheet's own level for trapped holes is deeper than this one or within 0.2 eV of it, so in this step the defect holds them little better, if at all. In HSE06 and the screened hybrid the two carriers come together (negative U), as no stable state was found at the charge +1."]}}], "agreement_of_the_methods": "HSE06, r²SCAN+rVV10 and rev-vdW-DF2 agree on the sign of the formation energy from the elements, and span 0.07 eV, or 6% of the largest. HSE06, screened hybrid, r²SCAN+rVV10 and rev-vdW-DF2 agree on its charge at mid-gap. From the vacuum, the 4 functionals' (+2/0) levels span 0.11 eV, or 4% of HSE06's gap.", "states": [{"charge": 2, "method": "HSE06", "net_spin_μB": 0, "structure": "One Ti lies 0.16 Å outwards and 0.18 Å sideways from a site of Zr, with 4 N at 1.95 (×3) and 2.12 Å, 3 Cl at 2.55 and 2.63 (×2) Å and 9 Zr at 3.32 (×2), 3.46 (×2), 3.58 (×2), 3.71 (×2) and 3.96 Å. Of the host's atoms, these have drawn together: N–N from 2.69 to 1.52 Å.", "Bader_charges_e": ["Ti +2.13"], "one_electron_levels_in_the_gap_eV": {"HSE06": [], "r²SCAN+rVV10 with spin–orbit coupling": []}, "charge_correction_eV": 3.42, "nearest_atoms": ["Ti 0.00 0.00 1.44", "N -1.47 0.85 0.49", "N -0.54 0.31 -0.59", "N 1.56 1.04 0.89", "N -0.12 -1.87 0.89", "Cl 1.64 -0.95 3.16", "Cl -0.21 2.09 3.03", "Cl -1.92 -0.86 3.03", "Zr 1.61 1.16 -1.22", "Zr -0.20 -1.97 -1.22", "Zr 3.45 0.07 1.34", "Zr 1.66 -3.03 1.34", "Zr -3.70 0.04 1.17", "Zr -1.88 3.18 1.17", "Zr -1.95 -3.01 1.33", "Zr 1.63 3.19 1.33", "Zr -2.09 1.21 -1.69", "N 3.45 -1.99 0.88", "N 3.40 0.11 -0.81", "N 1.60 -3.00 -0.81", "N 1.64 3.17 -0.82", "N -1.93 -3.00 -0.82", "N -0.17 4.23 0.79", "N -3.75 -1.97 0.79", "N -3.72 0.13 -0.95", "N -1.97 3.15 -0.95", "Cl -3.54 2.04 2.89"]}, {"charge": 0, "method": "HSE06", "net_spin_μB": 0, "structure": "One Ti lies 0.26 Å inwards from a site of Zr, with 4 N at 1.94 and 1.98 (×3) Å, 3 Cl at 2.92 Å and 9 Zr at 3.16 (×3) and 3.57 (×6) Å.", "Bader_charges_e": ["Ti +2.13"], "one_electron_levels_in_the_gap_eV": {"HSE06": [], "r²SCAN+rVV10 with spin–orbit coupling": []}, "nearest_atoms": ["Ti 0.00 0.00 1.01", "N 0.00 0.00 -0.93", "N 1.70 0.98 0.80", "N 0.00 -1.97 0.80", "N -1.71 0.99 0.80", "Cl -1.82 -1.05 3.05", "Cl 0.00 2.10 3.05", "Cl 1.82 -1.05 3.05", "Zr 1.81 1.04 -1.35", "Zr 0.00 -2.09 -1.35", "Zr -1.81 1.04 -1.35", "Zr 3.56 -0.02 1.28", "Zr 1.77 3.09 1.28", "Zr -1.79 -3.07 1.28", "Zr -3.56 -0.01 1.28", "Zr -1.77 3.09 1.28", "Zr 1.79 -3.07 1.28", "N 1.80 3.11 -0.87", "N 1.79 -3.11 -0.87", "N 3.59 0.00 -0.87", "N -1.79 -3.11 -0.87", "N -3.59 0.00 -0.87", "N -1.80 3.11 -0.87", "N 0.00 4.16 0.82", "N -3.60 -2.08 0.82", "N 3.60 -2.08 0.82"]}], "run_times": ["r²SCAN+rVV10 single point in our DFT code (72 atoms): 18 s on 4 vCPUs (AMD EPYC).", "r²SCAN+rVV10 rough relaxations of the search, up to eight in turn, in our DFT code, 14 runs (72 atoms): 68 to 1,663 s each on 4 vCPUs (AMD EPYC 9755).", "relaxations with a learned potential, and not DFT (72 atoms): 3 s on one shared H100.", "r²SCAN+rVV10 single point in our DFT code, 4 runs (162 atoms): 46 to 158 s each on 16 vCPUs (AMD EPYC, AMD EPYC 9755).", "r²SCAN+rVV10 relaxation in our DFT code, 6 runs (162 atoms): 121 to 324 s each on 16 vCPUs (AMD EPYC 9755).", "HSE06 single point in our DFT code (162 atoms): 19 s on one H200.", "HSE06 relaxation in our DFT code, 6 runs (162 atoms): 15 to 42 s each on one H100.", "HSE06 search for a lower electronic state in our DFT code, 2 runs (162 atoms): 59 to 60 s each on one H100.", "r²SCAN+rVV10 search for a lower electronic state in our DFT code, 2 runs (162 atoms): 452 to 462 s each on 16 vCPUs (AMD EPYC 9755).", "screened hybrid single point in our DFT code (162 atoms): 34 s on one H200.", "screened hybrid single point with a search for a lower electronic state in our DFT code, 2 runs (162 atoms): 53 to 58 s each on one H100.", "rev-vdW-DF2 single point in our DFT code (162 atoms): 36 s on 16 vCPUs (AMD EPYC).", "rev-vdW-DF2 relaxation with a search for a lower electronic state in our DFT code, 2 runs (162 atoms): 153 to 186 s each on 16 vCPUs (AMD EPYC 9755).", "r²SCAN+rVV10 spin–orbit single point in our DFT code (162 atoms): 17 s on one H200.", "r²SCAN+rVV10 spin–orbit single point with a search for a lower electronic state in our DFT code, 2 runs (162 atoms): 25 to 33 s each on one H100."]}